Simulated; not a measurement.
{"formula": "CeYCu2Si2", "space_group": "P-3m1", "property": "optical response and colour of a metal", "method": {"name": "r²SCAN", "program": "dft", "known_error": "In our tests on 21 metals, its reflectance near 633 nm missed the measured one by 4 percentage points in the median, but by 19 to 28 in copper, TiN and AuAl₂, and in an earlier test by 38 in VN."}, "notes": ["The spectrum is that of independent particles, without local fields or spin–orbit coupling. The free electrons' damping isn't calculated, but taken as 0.1 eV. The transitions between bands are smeared by 0.1 eV, and their lifetimes, which would smooth peaks and dips, are left out.", "A reflectance is a flat surface's at normal incidence, and the colour is that of its mirror reflection in daylight. They and ε are means over polarisations. The film is free-standing and has that mean ε, and the sunlight is AM1.5G. The sphere is far smaller than the wavelength, and a value for a range is a mean over photon energy. The dip is the lowest clear local minimum from 390 to 750 nm, and its place is only rough.", "r²SCAN puts the filled d bands of Cu too high, so any transitions from them begin too low, in a true metal by some tenths of an eV. These are the figures of the magnetic order that is given, and can change much with that order. The plasma energy and colour can be far off if the moments are false. Correlation, which makes the electrons of a narrow f band heavier, is left out, so the real plasma energies are probably lower. r²SCAN misplaces the f levels of Ce, so the transitions from or to them are unreliable.", "The lowest plasmon is taken as the first energy at which ε₁ rises through zero with an ε₂ under 2, or under 5 if that zero is sharp. The strongest peak of energy loss can lie far higher. Over 8 eV ε₁ often grazes zero, so the plasmon can be many eV wide, and another zero could have counted. Its energy hasn't been tested against measurement.", "The remaining notes are on the crystal's structure and ground state.", "r²SCAN leaves the 4f electron of trivalent Ce at the Fermi level, which can make an insulator a metal. A partly filled 4f shell has several states in r²SCAN, and a calculation can end in one that is up to 0.1 eV per atom above the lowest.", "r²SCAN can give a metal moments that are too large, or that the real one lacks, and can choose the wrong order."], "caution": "The crystal's structure or ground state is in some doubt; see the notes after the results.", "values": {"unscreened_plasma_energy_of_free_electrons_eV": 2.29, "least_unscreened_plasma_energy_over_polarisations_eV": 1.23, "polarisation_of_plasmon_and_onset": "across c", "lowest_plasmon_eV": 14.47, "interband_onset_eV": null, "reflectance_percent": {"450 nm": 34, "550 nm": 47, "633 nm": 54, "650 nm": 54}, "permittivity_at_633_nm": {"ε1": -3.2, "ε2": 16}, "dip_in_reflectance": {"wavelength_nm": 410, "reflectance_percent": 31}, "interband_ε2": {"0.5 eV": 18, "0.75 eV": 20, "1 eV": 39, "1.25 eV": 33, "1.5 eV": 28, "2 eV": 15, "3 eV": 7.5, "5 eV": 10}, "plasmonic_quality_−ε1/ε2_at_633_nm": 0.2, "colour_CIELAB": {"L*": 74, "a*": 2, "b*": 15, "C*": 15}, "sunlight_absorbed_by_an_opaque_piece_percent": 48, "daylight_through_a_10_nm_film_percent": 37, "width_of_hyperbolic_range_eV": 0.0, "absorption_of_a_small_sphere_in_water_um2_per_um3": {"400 to 700 nm": 21, "700 to 1350 nm": 4.9}, "mean_interband_ε2_from_800_to_2500_nm": 29}, "structure": {"cell": {"a": 4.134, "c": 7.91}, "sites": [["Ce", "1a", 0, 0, 0], ["Y", "1b", 0, 0, 0.5], ["Cu", "2d", "1/3", "2/3", 0.2618], ["Si", "2d", "1/3", "2/3", 0.741]], "relaxed_in": "r²SCAN", "starting_structure": "a calculated one from the Open Quantum Materials Database"}, "ground_state": {"method": "r²SCAN", "program": "dft", "energy_above_hull_meV_per_atom": 0, "magnetic_order": "ferromagnetic", "kind_of_order_is_decided_in_this_method": false}, "notes_on_the_results": {"notes": ["The free electrons' plasma energy is 2.29 eV (2.7 across c and 1.2 along c). The plasmon is given for light polarised across c, where the crystal conducts best. That polarisation's ε₁ first rises through zero at 0.55 eV, but with an ε₂ of 17 that is too damped to count as a plasmon. The lowest zero that is sharp, or has little loss, is the plasmon at 14.47 eV.", "Up to 8 eV, the mean ε₂ of the transitions between bands has local peaks of 38 at 1.0 eV and 11 at 3.6 eV. For light polarised across c, the ε₂ of the transitions between bands is already over 1 at 0.3 eV, the lowest energy that is looked at, so no onset is given. A clear window, in which it stays under 1 just above the plasmon, is looked for only where the plasmon lies under 5 eV.", "At 633 nm, depending on the polarisation, it reflects 56% across c and 50% along c, a contrast of 6 points.", "Between 0.5 and 5 eV, a small sphere of it in water absorbs with its most prominent peak at 2.60 eV, where its cross-section for each volume is 26 μm² per μm³ and ε is 0.72 + 8.3i for the polarisation that absorbs most. By 5 eV that cross-section has risen further, to 45. The sphere's plasmon needs ε₁ near −3.5 and a small ε₂.", "From 4.97 eV to 5.43 eV, ε₁ is negative for one polarisation and positive for another, and that is the widest of several such stretches. But to count as hyperbolic it has to be larger in size than ε₂ in both, and no such range is 0.05 eV wide. Within that stretch it comes nearest at 5.06 eV, where ε is 1.0 + 11i across c and −0.94 + 9.1i along c.", "The remaining notes are on the crystal's structure and ground state.", "The magnetic order is undecided, since the lowest states are too close to rank with confidence."]}, "run_times": {"this_property": ["r²SCAN single point with independent-particle optics (6 atoms, 1,176 k-points, 52 empty bands, k·p interpolation between the k-points, spin-polarised): 6.6 min on 16 vCPUs (Intel Xeon)."]}}